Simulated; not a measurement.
{"formula": "SrSe3", "space_group": "Aea2", "property": "electric field gradients and quadrupole couplings", "method": {"name": "r²SCAN+rVV10", "program": "dft", "known_error": "In our tests on 74 crystals, 83 quadrupole couplings of various elements lay typically 10% from the measured ones, and within 25% four times in five, though small ones can be far off."}, "notes": ["The gradients are for atoms at rest. Vzz is the tensor's principal value of largest size. A coupling is the size of eQVzz/h, for the isotope's tabulated quadrupole moment Q (Stone, IAEA, INDC(NDS)-0833, 2021). A site's number counts its element's sites in the structure's order."], "caution": "The crystal's structure or ground state is in some doubt; see the notes after the results.", "values": {"sites": {"Sr": {"Vzz_1e21_V_per_m2": -3.9, "asymmetry": 0.58, "Vzz_axis": "at 36° to its shortest bond (to Se)", "isotope": "87Sr", "quadrupole_coupling_size_MHz": 28.8, "highest_NQR_line_MHz": 4.66}, "Se1": {"Vzz_1e21_V_per_m2": -60.7, "asymmetry": 0.35}, "Se2": {"Vzz_1e21_V_per_m2": 58.7, "asymmetry": 0.07}}}, "structure": {"cell": {"a": 7.121, "b": 8.467, "c": 7.515}, "sites": [["Sr", "4a", 0, 0, 0], ["Se", "4a", 0, 0, 0.4626], ["Se", "8b", 0.1526, 0.1772, 0.6593]], "relaxed_in": "r²SCAN+rVV10", "starting_structure": "a guess, made by putting other elements into another crystal's structure, and relaxing or resizing it with learned potentials"}, "ground_state": {"method": "r²SCAN+rVV10", "program": "dft", "energy_above_hull_meV_per_atom": 53, "magnetic_order": "none"}, "notes_on_the_results": {"notes": ["The remaining notes are on the crystal's structure and ground state.", "Another structure of this formula, one built by analogy with a form of BaSe₃, in space group P-42_1m, lies 21 meV per atom below the crystal.", "At its size, the gap in r²SCAN+rVV10 is typically 20 to 40% too narrow, by our tests, and can be under half the real one."]}, "run_times": {"this_property": ["r²SCAN+rVV10 single point with electric field gradients (8 atoms, 192 k-points): 34 s on 4 vCPUs (Intel Xeon)."]}}